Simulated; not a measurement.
{"formula": "YLuO3", "space_group": "Ia-3", "property": "random alloy", "of": {"alloy": "(Y1-xLux)2O3", "x": 0.5}, "method": {"name": "r²SCAN on a special quasirandom cell of 120 atoms, at 0 K and without the entropy of mixing; the gap is HSE06's without spin–orbit coupling, self-consistent on one k-point, plus what a dense mesh adds in the end members, and with degenerate band edges averaged", "program": "The DFT code, and icet 4.0 for the arrangement", "known_error": "In our tests on crystals other than halides to which it gave 4 to 6 eV, HSE06 missed 14 measured band gaps by 0.4 eV on average, nearly always too narrow, and 28 edges of absorption by as much, either way; in 15 alloys, mostly of tetrahedral semiconductors, its bowing was 0.2 eV off on average."}, "notes": ["The distances are means over each shared site's 6 nearest atoms.", "Y is spread evenly over 2 kinds of site, though real atoms may prefer one.", "The formation energy is relative to hcp Lu (ferromagnetic in r²SCAN, unlike the real metal; the moments lower it by about 25 meV per atom), hcp Y (ferromagnetic in r²SCAN, unlike the real metal; the moments lower it by about 40 meV per atom) and O₂ molecules.", "Coordinates of k are in the reciprocal axes of the conventional cell."], "caution": "Some of these results are doubtful; see the notes after them.", "values": {"band_gap_eV": 5.48, "band_gap_with_spin_orbit_eV": 5.31, "gap_type": null, "valence_top_at": "near k = (0.53, 0, 0)", "conduction_bottom_at": "Γ", "least_direct_gap_eV": 5.51, "bowing_at_this_x_eV": 0.18, "bowing_with_spin_orbit_eV": 0.47, "end_members_gaps_in_this_structure_eV": {"Y2O3": 5.65, "Lu2O3": 5.36}, "mixing_energy_meV_per_atom": 3.0, "interaction_parameter_eV_per_shared_site": 0.03, "formation_energy_eV_per_atom": -3.863, "density_g_per_cm3": 7.19, "volume_Å3_per_atom": 14.4, "volume_above_vegards_law_percent": 0.0, "mean_nearest_neighbour_distances_Å": {"Y–O": 2.28, "Lu–O": 2.24}}, "structure": {"cell": {"a": 10.484}, "sites": [[{"Y": 0.5, "Lu": 0.5}, "8a", 0, 0, 0], [{"Y": 0.5, "Lu": 0.5}, "24d", 0.2827, 0, 0.25], ["O", "48e", 0.0979, 0.1413, 0.6299]], "relaxed_in": "r²SCAN", "starting_structure": "one between the relaxed Y2O3 and Lu2O3, both begun in the structure of Y2O3, which is a measured one from the Crystallography Open Database"}, "ground_state": {"method": "r²SCAN", "program": "dft", "energy_above_hull_meV_per_atom": 3}, "notes_on_the_results": {"notes": ["The direct and indirect gaps are too close to tell which is the smaller.", "The gap with spin–orbit coupling is HSE06's, less the 0.17 eV that the coupling takes from r²SCAN's gap in this cell.", "The structure is the supercell's average, in Y2O3's symmetry, and the atoms lie up to 0.07 Å from its sites. A learned potential took the relaxation's first steps, and DFT finished it.", "Another structure of this formula, one built by analogy with a form of TmYO₃, in space group C2, is level with the crystal, and has nearly the same volume."]}, "run_times": {"this_property": ["The learned potential PET-MAD, first guess at the structure, which DFT may not use, 2 runs (40 atoms): 11 to 13 s each on 4 vCPUs.", "r²SCAN single point, 5 runs (40 atoms): from 15 s (4×4×4 k-mesh) to 1.7 min (3×3×3 k-mesh, spin-polarised) on 4 vCPUs, summing to 4.0 min.", "r²SCAN single point (40 atoms, 5×5×5 k-mesh): 18 s on 16 vCPUs (AMD EPYC).", "r²SCAN relaxation, 3 runs: from 12 s (40 atoms, 3×3×3 k-mesh, 4 steps) to 10 min (120 atoms, 2×2×2 k-mesh, 4 steps) on 16 vCPUs (AMD EPYC), summing to 12 min.", "r²SCAN single point with band energies, 2 runs (40 atoms, 3×3×3 k-mesh): 2 s (bands at 12 k-points) and 3 s (bands at 26 k-points) on one H100 GPU.", "r²SCAN single point with band energies, 2 runs: 30 s (40 atoms, 3×3×3 k-mesh, bands at 25 k-points) and 13 min (120 atoms, 1 k-point, bands at 14 k-points) on 16 vCPUs (AMD EPYC).", "r²SCAN single point with band energies, 3 runs (40 atoms): from 17 s (3 k-points, bands at 3 k-points) to 47 s (3×3×3 k-mesh, bands at 2 k-points) on 4 vCPUs (Intel Xeon), summing to 92 s.", "The learned potential PET-MAD, relaxations of the shaken end members, with the choice of their supercell (120 atoms): 38 s on 4 vCPUs (Intel Xeon).", "HSE06 single point with band energies, 3 runs (40 atoms, bands at 3 k-points): from 2.7 min to 4.3 min (both of those: 3 k-points) on 16 vCPUs, summing to 9.9 min.", "HSE06 single point with band energies (40 atoms, 3×3×3 k-mesh, bands at 3 k-points): 1.9 min on 32 vCPUs (AMD EPYC).", "icet and the learned potential PET-MAD, search for a special quasirandom structure, and its relaxation to start DFT from (120 atoms): 77 s on 4 vCPUs (Intel Xeon).", "r²SCAN+SOC single point with band energies, 3 runs: from 1.8 min (40 atoms, 3 k-points, bands at 3 k-points) to 58 min (120 atoms, 1 k-point, bands at 2 k-points) on 16 vCPUs, summing to 62 min.", "HSE06 single point with unfolded bands (120 atoms, 1 k-point, bands at 3 k-points): 22 min on 32 vCPUs (AMD EPYC).", "Together these used 39 vCPU-hours and 5 s of an H100.", "Its runs, timed or not, include those on its pure end members."]}}